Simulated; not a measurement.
{"formula": "SmNi2As2", "space_group": "I4/mmm", "property": "optical response and colour of a metal", "method": {"name": "r²SCAN", "program": "our DFT code", "known_error": "In our tests on 21 metals, its reflectance near 633 nm missed the measured one by 4 percentage points in the median, but by 19 to 28 in copper, TiN and AuAl₂, and in an earlier test by 38 in VN."}, "notes": ["The spectrum is that of independent particles, without local fields or spin–orbit coupling. The free electrons' damping isn't calculated, but taken as 0.1 eV. The transitions between bands are smeared by 0.1 eV, and their lifetimes, which would smooth peaks and dips, are left out.", "A reflectance is a flat surface's at normal incidence, and the colour is that of its mirror reflection in daylight. They and ε are means over polarisations. The film is free-standing and has that mean ε, and the sunlight is AM1.5G. The sphere is far smaller than the wavelength, and a value for a range is a mean over photon energy.", "The 4f electrons of Sm are held in the core, so every transition from or to them is missing.", "The lowest plasmon is taken as the first energy at which ε₁ rises through zero with an ε₂ under 2, or under 5 if that zero is sharp. The strongest peak of energy loss can lie far higher. Over 8 eV ε₁ often grazes zero, so the plasmon can be many eV wide, and another zero could have counted. Its energy hasn't been tested against measurement.", "The remaining notes are on the crystal's structure and ground state.", "A real form can lie above another if it is made at high pressure or temperature. DFT can also misrank two forms, as r²SCAN puts rutile above anatase, and hcp Co above bcc.", "Sm is calculated as trivalent, with its 4f electrons held in the core, so their moment and levels are left out. Its PAW file is pslibrary's, regenerated with an added f projector that was set by agreement with VASP."], "caution": "The crystal's structure or ground state is in some doubt; see the notes after the results.", "values": {"unscreened_plasma_energy_of_free_electrons_eV": 4.43, "least_unscreened_plasma_energy_over_polarisations_eV": 4.17, "polarisation_of_plasmon_and_onset": "along c", "lowest_plasmon_eV": 17.37, "interband_onset_eV": null, "reflectance_percent": {"450 nm": 39, "550 nm": 49, "633 nm": 53, "650 nm": 53}, "permittivity_at_633_nm": {"ε1": -1.1, "ε2": 16}, "interband_ε2": {"0.5 eV": 41, "0.75 eV": 39, "1 eV": 33, "1.25 eV": 22, "1.5 eV": 19, "2 eV": 15, "3 eV": 10, "5 eV": 8.5}, "plasmonic_quality_−ε1/ε2_at_633_nm": 0.07, "colour_CIELAB": {"L*": 76, "a*": 0, "b*": 10, "C*": 10}, "sunlight_absorbed_by_an_opaque_piece_percent": 45, "daylight_through_a_10_nm_film_percent": 33, "width_of_hyperbolic_range_eV": 0.0, "absorption_of_a_small_sphere_in_water_um2_per_um3": {"400 to 700 nm": 20, "700 to 1350 nm": 5.7}, "mean_interband_ε2_from_800_to_2500_nm": 31}, "structure": {"cell": {"a": 4.052, "c": 9.911}, "sites": [["Sm", "2a", 0, 0, 0], ["Ni", "4d", 0, 0.5, 0.25], ["As", "4e", 0, 0, 0.3683]], "relaxed_in": "r²SCAN", "starting_structure": "a calculated one from the Materials Project"}, "ground_state": {"method": "r²SCAN", "program": "our DFT code", "energy_above_hull_meV_per_atom": 30, "magnetic_order_without_4f_moments": "none"}, "notes_on_the_results": {"notes": ["The free electrons' plasma energy is 4.43 eV (4.2 across c and 4.9 along c). The plasmon is given for light polarised along c, where the crystal conducts best. That polarisation's ε₁ first rises through zero at 2.60 eV, but with an ε₂ of 6.2 that is too damped to count as a plasmon. The lowest zero that is sharp, or has little loss, is the plasmon at 17.37 eV.", "Up to 8 eV, the mean ε₂ of the transitions between bands has local peaks of 44 at 0.6 eV and 11 at 6.0 eV. For light polarised along c, the ε₂ of the transitions between bands is already over 1 at 0.3 eV, the lowest energy that is looked at, so no onset is given. A clear window, in which it stays under 1 just above the plasmon, is looked for only where the plasmon lies under 5 eV.", "At 633 nm, by axis, ε is 2.0 + 17i across c and −7.3 + 12i along c. Depending on the polarisation, it reflects 49% across c and 61% along c, a contrast of 11 points by the unrounded values.", "The absorption of a small sphere of it in water has no strong, clear peak between 0.5 and 5 eV, but rises to 46 μm² per μm³ by 5 eV. The sphere's plasmon needs ε₁ near −3.5 and a small ε₂.", "From 0.82 eV to 2.59 eV, ε₁ is negative for one polarisation and positive for another, and that is the widest of several such stretches. But to count as hyperbolic it has to be larger in size than ε₂ in both, and no such range is 0.05 eV wide. Within that stretch it comes nearest at 1.37 eV, where ε is 3.5 + 22i across c and −21 + 20i along c.", "The remaining notes are on the crystal's structure and ground state.", "Another structure of this formula, one from the Materials Project in space group P4/nmm, lies 24 meV per atom below the crystal."]}, "run_times": {"this_property": ["Our DFT code, r²SCAN single point with independent-particle optics (5 atoms, 864 k-points, 79 bands, k·p interpolation between the k-points): 2.2 min on 4 vCPUs (Intel Xeon)."]}}